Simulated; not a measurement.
{"formula": "Ti2S", "space_group": "Pnnm", "property": "lattice thermal conductivity", "of": {"temperature_K": 600}, "method": {"name": "the phonons' Boltzmann equation with three-phonon, four-phonon and isotope scattering but none by electrons, and wave-like tunnelling between branches, on forces from r²SCAN", "program": "The DFT code, phono3py 4.13 and FourPhonon 1.3, with our own scripts for the force constants", "known_error": "In our test on six metals, against the lattice's part in published calculations that have the electrons' scattering, three came within 15% and three were about 2 to 4 times too high, and four carbides and nitrides that we checked for their high values were 4 to 9 times too high."}, "notes": ["The conductivity is a mean over directions, for the perfect lattice as it is at 0 K, whether or not that survives to this temperature.", "The force constants were fitted to the forces in 40 randomly displaced supercells, without the long-range forces of Born charges, which need a gap.", "In r²SCAN the crystal has no gap, or one of under 0.1 eV. Heat that electrons carry, which is most of a good metal's, is left out, and so is their scattering of phonons. In our test, InAs, InSb and black phosphorus, whose calculated gaps are under 0.1 eV, came within 13% of their measured conductivities. Cu, TiC and θ-TaN came within 15% of the lattice's part in published calculations that have that scattering, but W was 4 times as high. Al was about 2 to 3.5 times as high as published even without it. TiN, HfN, TaC and NbC, which were checked for their high values, were 4 to 9 times as high as published lattice parts.", "The strongest bonds set the cubic forces' share, which says little of a loosely held atom.", "The carriers' medians are weighted by the heat that each mode carries, and that of the free path needn't be the product of the other two. These medians follow whichever modes still carry the heat, so more scattering can raise them.", "The carriers' speed along a direction is only its part that way, and the figures that name no direction are of the mean.", "Branches are counted from the lowest at each wavevector.", "The phonons' mesh has 117 wavevectors, and a listed mode's share of the heat is that of all its equivalent wavevectors together. The modes nearest Γ also stand for the longer waves that the mesh misses, so their shares, and those of the lowest frequencies, depend on the mesh.", "Tunnelling between branches is in the conductivity, and is left out of the shares of the heat and of the medians.", "The grains' walls are taken to scatter every phonon. The values by axis within one grain have the bulk crystal's tunnelling.", "An element's sites are numbered in the order in which the structure lists them.", "The heat capacity and the diffusivity too are the vibrations' alone.", "The supercells' electrons are smeared by 0.2 eV, which weakens any anomaly that comes from the Fermi surface.", "Wavevectors q are in the reciprocal axes of the conventional cell."], "caution": "The crystal's structure or ground state is in some doubt; see the notes after the results.", "structure": {"cell": {"a": 11.334, "b": 13.992, "c": 3.315}, "sites": [["Ti", "4g", 0.0301, 0.1105, 0], ["Ti", "4g", 0.0893, 0.5793, 0], ["Ti", "4g", 0.3103, 0.7086, 0], ["Ti", "4g", 0.3473, 0.48, 0], ["Ti", "4g", 0.3813, 0.9224, 0], ["Ti", "4g", 0.4113, 0.2433, 0], ["S", "4g", 0.0663, 0.2939, 0], ["S", "4g", 0.1857, 0.8509, 0], ["S", "4g", 0.2541, 0.0889, 0]], "relaxed_in": "r²SCAN", "starting_structure": "a measured one from the Crystallography Open Database"}, "values": {"conductivity_W_per_m_K": 5.5, "conductivity_by_axis_W_per_m_K": {"a": 4.1, "b": 3.9, "c": 8.6}, "isotopically_pure_conductivity_W_per_m_K": 5.6, "conductivity_in_100_nm_grains_W_per_m_K": 4.5, "conductivity_by_axis_within_one_100_nm_grain_W_per_m_K": {"a": 3.3, "b": 3.2, "c": 6.9}, "frequency_below_which_heat_is_carried_in_100_nm_grains_cm-1": {"50%": 122, "90%": 211}, "percent_of_heat_by_the_lowest_three_branches_in_100_nm_grains": 33, "lattice_thermal_diffusivity_mm2_per_s": 2.0, "isochoric_heat_capacity_MJ_per_m3_K": 2.74, "heat_carriers": {"median_free_path_nm": 16, "median_speed_km_per_s": 3.7, "median_lifetime_ps": 4.3, "percent_of_heat_capacity_that_carries_half_the_heat": 1.4}, "heat_carriers_along_the_best_direction": {"median_speed_km_per_s": 2.7, "median_lifetime_ps": 4.1, "percent_of_heat_capacity_that_carries_half_the_heat": 1.5}, "heat_carriers_along_the_worst_direction": {"median_speed_km_per_s": 2.7, "median_lifetime_ps": 5.1, "percent_of_heat_capacity_that_carries_half_the_heat": 0.51}, "frequency_below_which_heat_is_carried_cm-1": {"50%": 105, "90%": 201}, "percent_of_heat_by_frequency_cm-1": {"0 to 50": 10, "50 to 75": 20, "75 to 100": 17, "100 to 125": 11, "125 to 150": 12, "150 to 175": 11, "175 to 200": 8, "200 to 225": 4, "225 to 250": 3, "over 250": 3}, "percent_of_heat_by_branch": {"1": 15, "2": 14, "3": 10, "4": 8, "5": 9, "6": 5, "7 to 108": 39}, "modes_that_carry_the_most_heat": [{"branch": 3, "at": "q = (0, 0, 1/13)", "equivalent_wavevectors": 2, "frequency_cm-1": 57, "speed_km_per_s": 7.2, "lifetime_ps": 23, "percent_of_heat": 5.1}, {"branch": 5, "at": "q = (1/3, 0, 1/13)", "equivalent_wavevectors": 4, "frequency_cm-1": 94, "speed_km_per_s": 6.5, "lifetime_ps": 7.2, "percent_of_heat": 2.9}, {"branch": 5, "at": "q = (0, 1/3, 1/13)", "equivalent_wavevectors": 4, "frequency_cm-1": 87, "speed_km_per_s": 7.5, "lifetime_ps": 5.9, "percent_of_heat": 2.7}, {"branch": 2, "at": "q = (1/3, 1/3, 1/13)", "equivalent_wavevectors": 8, "frequency_cm-1": 68, "speed_km_per_s": 4.4, "lifetime_ps": 7.0, "percent_of_heat": 2.2}, {"branch": 4, "at": "q = (1/3, 0, 0)", "equivalent_wavevectors": 2, "frequency_cm-1": 75, "speed_km_per_s": 6.4, "lifetime_ps": 8.3, "percent_of_heat": 2.2}, {"branch": 2, "at": "q = (1/3, 0, 1/13)", "equivalent_wavevectors": 4, "frequency_cm-1": 53, "speed_km_per_s": 4.2, "lifetime_ps": 13, "percent_of_heat": 2.1}, {"branch": 1, "at": "q = (0, 1/3, 1/13)", "equivalent_wavevectors": 4, "frequency_cm-1": 44, "speed_km_per_s": 3.9, "lifetime_ps": 15, "percent_of_heat": 1.9}, {"branch": 1, "at": "q = (1/3, 1/3, 1/13)", "equivalent_wavevectors": 8, "frequency_cm-1": 58, "speed_km_per_s": 3.9, "lifetime_ps": 7.5, "percent_of_heat": 1.9}], "heat_capacity_weighted_anharmonic_linewidth_percent_of_frequency": 0.98, "cubic_forces_at_classical_thermal_displacements_percent_of_harmonic": 20, "four_phonon_percent_of_heat_carrying_phonons_scattering": 9, "tunnelling_percent_of_conductivity": 11}, "ground_state": {"method": "r²SCAN", "program": "dft", "energy_above_hull_meV_per_atom": 0, "magnetic_order": "none"}, "notes_on_the_results": {"notes": ["The conductivity would be 11% higher without four-phonon scattering, and 2% lower in the relaxation-time approximation.", "Our own correction for the longest sound waves, which phono3py's mesh samples poorly, gives 12% of the conductivity.", "Tunnelling isn't calculated again for the mean values without four-phonon scattering, with one isotope of each element and in grains, but is held at 0.59 W/(m K).", "By the fitted force constants, the lowest optical mode at Γ is 73 cm⁻¹, moving the atoms mostly along a, with 73% of its kinetic energy on Ti (26% on Ti6 and 22% on Ti3) and 27% on S (14% on S1); and the lowest mode of the waves that double the cell, at q = (0, 1/2, 0), is 44 cm⁻¹, moving the atoms mostly along a, with 75% of its kinetic energy on Ti (15% on Ti6 and 15% on Ti3) and 25% on S.", "A separate calculation of its harmonic spectrum, by frozen waves, found no imaginary mode at its own wavevectors.", "The remaining notes are on the crystal's structure and ground state.", "Learned potentials relaxed some other structures of this formula and put them higher, and DFT didn't calculate them, so one may still be lower."]}, "run_times": {"this_property": ["Drawing of randomly displaced supercells: 3 s on 4 vCPUs (Intel Xeon).", "r²SCAN single point, 44 runs: from 96 s (108 atoms, 16 k-points) to 6.4 min (180 atoms, 18 k-points) on 16 vCPUs (AMD EPYC), summing to 2.4 h.", "phono3py and FourPhonon, phonon Boltzmann transport with three-phonon scattering and randomly sampled four-phonon processes, after a fit of force constants to given forces (36 atoms, 117 three-phonon q-points): 8.1 min on 16 vCPUs (AMD EPYC).", "Together these used 40 vCPU-hours."]}}